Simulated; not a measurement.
{"formula": "Y3CoRu2", "space_group": "P4/mmm", "property": "Mössbauer parameters", "of": {"nucleus": "99Ru"}, "method": {"name": "r²SCAN", "program": "dft", "known_error": "In our tests its isomer shifts missed 11 measured ones by 0.06 mm/s on average, of a range of 1.9."}, "notes": ["The parameters are for atoms at rest. Velocities are for the γ ray of 89.4 keV. The coupling is eQVzz, for the excited level's tabulated quadrupole moment Q of +231 mb (Stone, IAEA, INDC(NDS)-0833, 2021).", "The hyperfine field rests on the calculated magnetic order, leaves out its orbital and dipolar parts, which can be as large, and isn't given as a value. In our tests on two oxides, with parallel spins, it was 0.9 and 2.9 times the measured one.", "The isomer shift is against Ru metal, from the density at the nucleus by a straight line that is fitted to the measured shifts of 11 sites. Four of those are complex ions, which we calculated in salts of our own choice. We haven't compared this nucleus's calculated couplings with measured ones.", "The gradients are those of the magnetic state, whose order, uneven filling of the orbitals or slight distortion can give a site a gradient or an asymmetry that the structure's symmetry forbids.", "The remaining notes are on the crystal's structure and ground state.", "r²SCAN puts the magnetic metals Cr, Fe and Co too low in energy beside many of their compounds, so one that has been made can seem unstable, most of all where that element is among its competing phases.", "r²SCAN can give a metal moments that are too large, or that the real one lacks, and can choose the wrong order."], "caution": "Some of these results are doubtful; see the notes after them.", "values": {"sites": {"Ru": {"isomer_shift_mm_per_s": -0.16, "quadrupole_coupling_mm_per_s": 0.07, "contact_hyperfine_field_T": null}}}, "structure": {"cell": {"a": 3.396, "c": 10.154}, "sites": [["Y", "1a", 0, 0, 0], ["Y", "2g", 0, 0, 0.3332], ["Co", "1d", 0.5, 0.5, 0.5], ["Ru", "2h", 0.5, 0.5, 0.1693]], "relaxed_in": "r²SCAN", "starting_structure": "a calculated one from the Alexandria database"}, "ground_state": {"method": "r²SCAN", "program": "dft", "energy_above_hull_meV_per_atom": 47, "magnetic_order": "antiferromagnetic"}, "notes_on_the_results": {"notes": ["At Ru, a coarser mesh of k-points changes the quadrupole coupling by 0.03 mm/s.", "So its gradient, in 10²¹ V/m², isn't given as a value: Vzz = +0.86 along c and η = 0.", "At Ru the calculation gives a contact hyperfine field of size 2.3 T.", "By Löwdin's projections, Ru's d orbitals hold 7.58 electrons, and dxy + dx²−y² − (dxz + dyz)/2 − dz² is −0.04, with z along the axis of Vzz. These counts move charge from anions to cations, so they compare only between sites with like neighbours, and to about 0.03 electron. A positive imbalance makes Vzz more positive, but uneven p orbitals, which aren't counted, often outweigh it."]}, "run_times": {"this_property": ["r²SCAN single point with electric field gradients, 2 runs (12 atoms, spin-polarised): 24 s (400 k-points) and 35 s (784 k-points) on 16 vCPUs (AMD EPYC).", "r²SCAN single point (12 atoms, 400 k-points, spin-polarised): 28 s on 16 vCPUs (AMD EPYC).", "Together these used 23 vCPU-minutes."]}}